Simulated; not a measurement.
{"material": "amorphous Zn₀.₇Al₀.₃O₁.₁₅ on GaN", "family": "amorphous insulators on GaN and silicon carbide", "design": {"channel": "GaN", "host": "Zn", "guest": "Al", "share": 0.3, "nitrogen": 0}, "what": "one periodic stack of amorphous Zn₀.₇Al₀.₃O₁.₁₅ and GaN(0001), with two interfaces", "formula": "Al20Ga120Zn46H18N120O85", "method": "Quenched from the melt with the learned potential PET-MAD, and partly relaxed in r²SCAN with the channel's inner planes held. The barriers use this stack's line-up, HSE06 edges for the channel, and dielectric-dependent PBE0 edges for the vibrating glass. The channel is two mirrored halves, whose backs are capped with hydrogen and face each other across a gap.", "check_against_measurements": {"summary": "Barriers for holes were compared with 18 photoemission values from three groups, mostly of simple oxides on GaN. A change of insulator within one group's values was 0.63 eV off, against 1.03 eV for predicting no change, but among the metal oxides alone it was hardly better than predicting no change. Barriers for electrons failed the same check (1.6 eV off, no better than no change), and oxynitrides, the interface's own dipole and the other properties are unchecked.", "properties": {"barrier for holes": {"bar": "missed, with an error in a change of 0.63 eV, where 0.5 was allowed and predicting no change gives 1.03", "least_change_taken_as_resolved": "0.65 eV"}}, "failed": {"barrier for electrons": "an error in a change of 1.63 eV, against a bar of 0.50 and 1.60 for predicting no change"}}, "known_limit": "Against 12 measured cases on GaN and SiC, ten of this method's conduction edges were within about 0.8 eV, as often high as low. MgO's was about 3 eV too low, and that of an oxide of Al and Ti 1.5 eV too high. So a change in the barrier for electrons between insulators was no better than predicting none.", "caveats": ["By our own rule, a cell is partly crystallised if its cations' strongest Bragg peak is over half a perfect crystal's. Glassy ones have 0.15 to 0.4 of it, and some lie between.", "The hybrid's gaps of these glasses can miss those of real films by about 2 eV either way. Silica's is 9.9 eV against a measured 8.9 (Afanas'ev and Stesmans, 2000), and MgO's barriers on GaN are 2.3 eV for holes and 0.1 for electrons, against a measured 1.2 and 2.8 (Supardan and colleagues, 2019)."], "against_photoemission": "This very pair wasn't compared. In the check's ZnO on GaN, the barrier for holes is 0.71 eV below one group's measured value. This design may miss by another amount.", "quench_ps": 13.8, "partly_crystallised": false, "strongest_bragg_peak_of_the_cations": 0.297, "barriers_ev": {"electrons": 1.06, "holes": 0.237}, "r2scan_gap_at_one_k_point_ev": 1.217, "largest_force_left_ev_angstrom": 0.114, "structure_from_learned_potential": {"lattice_angstrom": [[9.567, 5.524, 0.0], [-9.567, 5.524, 0.0], [0.0, 0.0, 50.197]], "sites_fractional": [["Ga", 0.9978, 0.5005, 0.5569], ["Ga", 0.168, 0.833, 0.5611], ["Ga", 0.9994, 0.9984, 0.5592], ["Ga", 0.1676, 0.3375, 0.5573], ["Ga", 0.3342, 0.6663, 0.5596], ["Ga", 0.3346, 0.1681, 0.5584], ["Ga", 0.5027, 0.503, 0.5593], ["Ga", 0.6701, 0.8354, 0.5588], ["Ga", 0.5, 0.0039, 0.5576], ["Ga", 0.6645, 0.3312, 0.5554], ["Ga", 0.8318, 0.6652, 0.5581], ["Ga", 0.8367, 0.1679, 0.5593], ["N", 0.1679, 0.6672, 0.547], ["N", 0.3306, 0.9995, 0.546], ["N", 0.1667, 0.1681, 0.547], ["N", 0.3352, 0.5018, 0.5458], ["N", 0.5009, 0.8348, 0.547], ["N", 0.4985, 0.3352, 0.5455], ["N", 0.6677, 0.669, 0.546], ["N", 0.8353, 0.0014, 0.5463], ["N", 0.6706, 0.1662, 0.5455], ["N", 0.8319, 0.4998, 0.5448], ["N", 0.0012, 0.8322, 0.547], ["N", 0.0004, 0.3345, 0.5455], ["Ga", 0.1675, 0.6675, 0.5075], ["Ga", 0.3323, 0.9994, 0.5072], ["Ga", 0.1666, 0.1666, 0.5073], ["Ga", 0.334, 0.5007, 0.5071], ["Ga", 0.5001, 0.8332, 0.5075], ["Ga", 0.4992, 0.3339, 0.5067], ["Ga", 0.6667, 0.6669, 0.5071], ["Ga", 0.8336, 0.0002, 0.5073], ["Ga", 0.6676, 0.1661, 0.5067], ["Ga", 0.8334, 0.5005, 0.5063], ["Ga", 0.0007, 0.8332, 0.5077], ["Ga", 0.9997, 0.3331, 0.5067], ["N", 0.0, 0.5, 0.4945], ["N", 0.1667, 0.8333, 0.4945], ["N", 0.0, 0.0, 0.4945], ["N", 0.1667, 0.3333, 0.4945], ["N", 0.3333, 0.6667, 0.4945], ["N", 0.3333, 0.1667, 0.4945], ["N", 0.5, 0.5, 0.4945], ["N", 0.6667, 0.8333, 0.4945], ["N", 0.5, 0.0, 0.4945], ["N", 0.6667, 0.3333, 0.4945], ["N", 0.8333, 0.6667, 0.4945], ["N", 0.8333, 0.1667, 0.4945], ["Ga", 0.0, 0.5, 0.4555], ["Ga", 0.1667, 0.8333, 0.4555], ["Ga", 0.0, 0.0, 0.4555], ["Ga", 0.1667, 0.3333, 0.4555], ["Ga", 0.3333, 0.6667, 0.4555], ["Ga", 0.3333, 0.1667, 0.4555], ["Ga", 0.5, 0.5, 0.4555], ["Ga", 0.6667, 0.8333, 0.4555], ["Ga", 0.5, 0.0, 0.4555], ["Ga", 0.6667, 0.3333, 0.4555], ["Ga", 0.8333, 0.6667, 0.4555], ["Ga", 0.8333, 0.1667, 0.4555], ["N", 0.1667, 0.6667, 0.4427], ["N", 0.3333, 1.0, 0.4427], ["N", 0.1667, 0.1667, 0.4427], ["N", 0.3333, 0.5, 0.4427], ["N", 0.5, 0.8333, 0.4427], ["N", 0.5, 0.3333, 0.4427], ["N", 0.6667, 0.6667, 0.4427], ["N", 0.8333, 1.0, 0.4427], ["N", 0.6667, 0.1667, 0.4427], ["N", 0.8333, 0.5, 0.4427], ["N", 0.0, 0.8333, 0.4427], ["N", 1.0, 0.3333, 0.4427], ["Ga", 0.1667, 0.6667, 0.4037], ["Ga", 0.3333, 1.0, 0.4037], ["Ga", 0.1667, 0.1667, 0.4037], ["Ga", 0.3333, 0.5, 0.4037], ["Ga", 0.5, 0.8333, 0.4037], ["Ga", 0.5, 0.3333, 0.4037], ["Ga", 0.6667, 0.6667, 0.4037], ["Ga", 0.8333, 1.0, 0.4037], ["Ga", 0.6667, 0.1667, 0.4037], ["Ga", 0.8333, 0.5, 0.4037], ["Ga", 0.0, 0.8333, 0.4037], ["Ga", 1.0, 0.3333, 0.4037], ["N", 0.0, 0.5, 0.391], ["N", 0.1667, 0.8333, 0.391], ["N", 0.0, 0.0, 0.391], ["N", 0.1667, 0.3333, 0.391], ["N", 0.3333, 0.6667, 0.391], ["N", 0.3333, 0.1667, 0.391], ["N", 0.5, 0.5, 0.391], ["N", 0.6667, 0.8333, 0.391], ["N", 0.5, 0.0, 0.391], ["N", 0.6667, 0.3333, 0.391], ["N", 0.8333, 0.6667, 0.391], ["N", 0.8333, 0.1667, 0.391], ["Ga", 0.0, 0.5, 0.352], ["Ga", 0.1667, 0.8333, 0.352], ["Ga", 0.0, 0.0, 0.352], ["Ga", 0.1667, 0.3333, 0.352], ["Ga", 0.3333, 0.6667, 0.352], ["Ga", 0.3333, 0.1667, 0.352], ["Ga", 0.5, 0.5, 0.352], ["Ga", 0.6667, 0.8333, 0.352], ["Ga", 0.5, 0.0, 0.352], ["Ga", 0.6667, 0.3333, 0.352], ["Ga", 0.8333, 0.6667, 0.352], ["Ga", 0.8333, 0.1667, 0.352], ["N", 0.1667, 0.6667, 0.3392], ["N", 0.3333, 1.0, 0.3392], ["N", 0.1667, 0.1667, 0.3392], ["N", 0.3333, 0.5, 0.3392], ["N", 0.5, 0.8333, 0.3392], ["N", 0.5, 0.3333, 0.3392], ["N", 0.6667, 0.6667, 0.3392], ["N", 0.8333, 1.0, 0.3392], ["N", 0.6667, 0.1667, 0.3392], ["N", 0.8333, 0.5, 0.3392], ["N", 0.0, 0.8333, 0.3392], ["N", 1.0, 0.3333, 0.3392], ["H", 0.3333, 1.0, 0.3189], ["H", 0.1667, 0.1667, 0.3189], ["H", 0.3333, 0.5, 0.3189], ["H", 0.5, 0.8333, 0.3189], ["H", 0.6667, 0.6667, 0.3189], ["H", 0.6667, 0.1667, 0.3189], ["H", 0.8333, 0.5, 0.3189], ["H", 0.0, 0.8333, 0.3189], ["H", 1.0, 0.3333, 0.3189], ["Ga", 0.0051, 0.5014, 0.0006], ["Ga", 0.1685, 0.8338, 0.0007], ["Ga", 0.0016, 0.0001, 0.9986], ["Ga", 0.1672, 0.3342, 0.0006], ["Ga", 0.3353, 0.6697, 0.0002], ["Ga", 0.3358, 0.1653, 0.9962], ["Ga", 0.5008, 0.4989, 0.0073], ["Ga", 0.6695, 0.8335, 0.9985], ["Ga", 0.5037, 0.0003, 0.0009], ["Ga", 0.6712, 0.3331, 0.0022], ["Ga", 0.8351, 0.6687, 0.9991], ["Ga", 0.8374, 0.1654, 0.9971], ["N", 0.1693, 0.6675, 0.0138], ["N", 0.3375, 0.0038, 0.0125], ["N", 0.1724, 0.168, 0.0112], ["N", 0.3351, 0.502, 0.0132], ["N", 0.5032, 0.8332, 0.0124], ["N", 0.5, 0.3309, 0.0128], ["N", 0.6684, 0.6667, 0.0126], ["N", 0.8348, 0.9987, 0.0121], ["N", 0.6719, 0.1653, 0.0129], ["N", 0.8373, 0.5037, 0.0125], ["N", 0.9995, 0.8333, 0.0126], ["N", 0.999, 0.3313, 0.0129], ["Ga", 0.1667, 0.6669, 0.0521], ["Ga", 0.334, 0.001, 0.0513], ["Ga", 0.1677, 0.1662, 0.0508], ["Ga", 0.3316, 0.5003, 0.0526], ["Ga", 0.5007, 0.8334, 0.0515], ["Ga", 0.4991, 0.3303, 0.0524], ["Ga", 0.6692, 0.6692, 0.0523], ["Ga", 0.834, 0.0006, 0.0509], ["Ga", 0.6683, 0.1657, 0.0517], ["Ga", 0.8347, 0.5013, 0.0517], ["Ga", 0.0001, 0.8339, 0.0514], ["Ga", 0.9986, 0.3322, 0.0515], ["N", 0.0, 0.5, 0.0645], ["N", 0.1667, 0.8333, 0.0645], ["N", 0.0, 0.0, 0.0645], ["N", 0.1667, 0.3333, 0.0645], ["N", 0.3333, 0.6667, 0.0645], ["N", 0.3333, 0.1667, 0.0645], ["N", 0.5, 0.5, 0.0645], ["N", 0.6667, 0.8333, 0.0645], ["N", 0.5, 0.0, 0.0645], ["N", 0.6667, 0.3333, 0.0645], ["N", 0.8333, 0.6667, 0.0645], ["N", 0.8333, 0.1667, 0.0645], ["Ga", 0.0, 0.5, 0.1035], ["Ga", 0.1667, 0.8333, 0.1035], ["Ga", 0.0, 0.0, 0.1035], ["Ga", 0.1667, 0.3333, 0.1035], ["Ga", 0.3333, 0.6667, 0.1035], ["Ga", 0.3333, 0.1667, 0.1035], ["Ga", 0.5, 0.5, 0.1035], ["Ga", 0.6667, 0.8333, 0.1035], ["Ga", 0.5, 0.0, 0.1035], ["Ga", 0.6667, 0.3333, 0.1035], ["Ga", 0.8333, 0.6667, 0.1035], ["Ga", 0.8333, 0.1667, 0.1035], ["N", 0.1667, 0.6667, 0.1162], ["N", 0.3333, 1.0, 0.1162], ["N", 0.1667, 0.1667, 0.1162], ["N", 0.3333, 0.5, 0.1162], ["N", 0.5, 0.8333, 0.1162], ["N", 0.5, 0.3333, 0.1162], ["N", 0.6667, 0.6667, 0.1162], ["N", 0.8333, 1.0, 0.1162], ["N", 0.6667, 0.1667, 0.1162], ["N", 0.8333, 0.5, 0.1162], ["N", 0.0, 0.8333, 0.1162], ["N", 1.0, 0.3333, 0.1162], ["Ga", 0.1667, 0.6667, 0.1552], ["Ga", 0.3333, 1.0, 0.1552], ["Ga", 0.1667, 0.1667, 0.1552], ["Ga", 0.3333, 0.5, 0.1552], ["Ga", 0.5, 0.8333, 0.1552], ["Ga", 0.5, 0.3333, 0.1552], ["Ga", 0.6667, 0.6667, 0.1552], ["Ga", 0.8333, 1.0, 0.1552], ["Ga", 0.6667, 0.1667, 0.1552], ["Ga", 0.8333, 0.5, 0.1552], ["Ga", 0.0, 0.8333, 0.1552], ["Ga", 1.0, 0.3333, 0.1552], ["N", 0.0, 0.5, 0.168], ["N", 0.1667, 0.8333, 0.168], ["N", 0.0, 0.0, 0.168], ["N", 0.1667, 0.3333, 0.168], ["N", 0.3333, 0.6667, 0.168], ["N", 0.3333, 0.1667, 0.168], ["N", 0.5, 0.5, 0.168], ["N", 0.6667, 0.8333, 0.168], ["N", 0.5, 0.0, 0.168], ["N", 0.6667, 0.3333, 0.168], ["N", 0.8333, 0.6667, 0.168], ["N", 0.8333, 0.1667, 0.168], ["Ga", 0.0, 0.5, 0.207], ["Ga", 0.1667, 0.8333, 0.207], ["Ga", 0.0, 0.0, 0.207], ["Ga", 0.1667, 0.3333, 0.207], ["Ga", 0.3333, 0.6667, 0.207], ["Ga", 0.3333, 0.1667, 0.207], ["Ga", 0.5, 0.5, 0.207], ["Ga", 0.6667, 0.8333, 0.207], ["Ga", 0.5, 0.0, 0.207], ["Ga", 0.6667, 0.3333, 0.207], ["Ga", 0.8333, 0.6667, 0.207], ["Ga", 0.8333, 0.1667, 0.207], ["N", 0.1667, 0.6667, 0.2197], ["N", 0.3333, 1.0, 0.2197], ["N", 0.1667, 0.1667, 0.2197], ["N", 0.3333, 0.5, 0.2197], ["N", 0.5, 0.8333, 0.2197], ["N", 0.5, 0.3333, 0.2197], ["N", 0.6667, 0.6667, 0.2197], ["N", 0.8333, 1.0, 0.2197], ["N", 0.6667, 0.1667, 0.2197], ["N", 0.8333, 0.5, 0.2197], ["N", 0.0, 0.8333, 0.2197], ["N", 1.0, 0.3333, 0.2197], ["H", 0.3333, 1.0, 0.24], ["H", 0.1667, 0.1667, 0.24], ["H", 0.3333, 0.5, 0.24], ["H", 0.5, 0.8333, 0.24], ["H", 0.6667, 0.6667, 0.24], ["H", 0.6667, 0.1667, 0.24], ["H", 0.8333, 0.5, 0.24], ["H", 0.0, 0.8333, 0.24], ["H", 1.0, 0.3333, 0.24], ["Zn", 0.5116, 0.004, 0.8977], ["Al", 0.1928, 0.8968, 0.898], ["O", 0.5989, 0.6597, 0.6518], ["O", 0.7279, 0.8513, 0.8589], ["O", 0.8286, 0.6654, 0.9613], ["O", 0.3663, 0.4627, 0.8816], ["O", 0.842, 0.0474, 0.7146], ["Zn", 0.2754, 0.6746, 0.894], ["Zn", 0.6694, 0.4632, 0.7853], ["Zn", 0.1435, 0.3123, 0.6576], ["O", 0.4343, 0.7444, 0.7853], ["O", 0.5198, 0.3648, 0.9062], ["Zn", 0.8384, 0.8558, 0.7241], ["O", 0.8477, 0.1473, 0.9605], ["O", 0.9558, 0.4663, 0.5936], ["Al", 0.7931, 0.82, 0.7868], ["Al", 0.6074, 0.8019, 0.8848], ["O", 0.5257, 0.1907, 0.6423], ["O", 0.9061, 0.6392, 0.8466], ["Zn", 0.8541, 0.1664, 0.6839], ["Zn", 0.6461, 0.1841, 0.8371], ["Al", 0.0031, 0.3478, 0.6085], ["O", 0.8028, 0.4771, 0.9151], ["O", 0.0981, 0.6161, 0.8762], ["O", 0.5114, 0.0087, 0.9631], ["Zn", 0.6805, 0.6804, 0.6161], ["Al", 0.5367, 0.5037, 0.887], ["O", 0.4577, 0.8778, 0.6414], ["O", 0.8107, 0.628, 0.5945], ["O", 0.3286, 0.0574, 0.7657], ["O", 0.3192, 0.4384, 0.6412], ["Al", 0.4759, 0.6058, 0.7898], ["Zn", 0.5568, 0.0416, 0.6643], ["Al", 0.1986, 0.3812, 0.896], ["O", 0.1555, 0.2361, 0.9157], ["O", 0.785, 0.4552, 0.6393], ["O", 0.0953, 0.1236, 0.6455], ["O", 0.7112, 0.2147, 0.6782], ["Zn", 0.2845, 0.85, 0.6281], ["O", 0.0208, 0.3822, 0.6421], ["Al", 0.6599, 0.3316, 0.901], ["O", 0.6534, 0.6454, 0.7919], ["Zn", 0.5956, 0.8183, 0.6647], ["O", 0.6811, 0.8476, 0.5964], ["O", 0.8753, 0.182, 0.596], ["Al", 0.095, 0.7146, 0.8493], ["Zn", 0.8228, 0.7593, 0.8459], ["O", 0.4741, 0.3218, 0.7884], ["O", 0.3498, 0.1744, 0.5959], ["O", 0.7735, 0.5065, 0.7518], ["O", 0.2215, 0.7197, 0.8267], ["O", 0.5626, 0.0028, 0.7514], ["O", 0.35, 0.6641, 0.5968], ["Zn", 0.9637, 0.6084, 0.8994], ["Al", 0.3704, 0.2974, 0.7101], ["O", 0.6511, 0.4524, 0.682], ["O", 0.0663, 0.2979, 0.6933], ["Zn", 0.4978, 0.1291, 0.7449], ["Zn", 0.4499, 0.3812, 0.8266], ["O", 0.8687, 0.7894, 0.6397], ["O", 0.2911, 0.0766, 0.9001], ["O", 0.1613, 0.8216, 0.5978], ["Al", 0.805, 0.4731, 0.6057], ["Zn", 0.2313, 0.89, 0.7473], ["O", 0.5064, 0.0081, 0.8081], ["O", 0.6743, 0.3256, 0.9659], ["O", 0.4967, 0.5216, 0.5956], ["O", 0.2321, 0.6335, 0.6768], ["Zn", 0.3251, 0.2255, 0.9231], ["O", 0.6159, 0.5135, 0.8552], ["O", 0.6608, 0.8178, 0.9621], ["Zn", 0.3202, 0.5437, 0.8501], ["O", 0.1269, 0.3816, 0.8644], ["O", 0.5022, 0.2818, 0.727], ["Zn", 0.6839, 0.4487, 0.7196], ["Al", 0.3422, 0.507, 0.6096], ["Zn", 0.0452, 0.1342, 0.7169], ["O", 0.7217, 0.3366, 0.8685], ["Zn", 0.928, 0.953, 0.6639], ["O", 0.4214, 0.5118, 0.7594], ["O", 0.1215, 0.7169, 0.7648], ["O", 0.6282, 0.9276, 0.9083], ["O", 0.4132, 0.4767, 0.7051], ["Al", 0.5369, 0.1747, 0.9512], ["Zn", 0.6899, 0.9893, 0.9439], ["O", 0.3837, 0.1833, 0.9597], ["O", 0.257, 0.869, 0.7099], ["O", 0.8067, 0.1558, 0.8342], ["O", 0.1734, 0.8413, 0.9648], ["Zn", 0.4695, 0.4772, 0.6668], ["O", 0.0278, 0.7965, 0.9121], ["Zn", 0.018, 0.8445, 0.9481], ["Zn", 0.6415, 0.9406, 0.7244], ["O", 0.0144, 0.5046, 0.9634], ["O", 0.5154, 0.8899, 0.6918], ["Zn", 0.8051, 0.6232, 0.6626], ["Zn", 0.2517, 0.0901, 0.661], ["O", 0.2262, 0.223, 0.7318], ["O", 0.3186, 0.8511, 0.9111], ["O", 0.1779, 0.9069, 0.6503], ["Al", 0.7467, 0.4703, 0.8462], ["Zn", 0.6998, 0.7038, 0.9393], ["Al", 0.4669, 0.6108, 0.7302], ["O", 0.0041, 0.9993, 0.5962], ["Zn", 0.1801, 0.1553, 0.6113], ["O", 0.3659, 0.1885, 0.8326], ["Zn", 0.2156, 0.4844, 0.7024], ["O", 0.7835, 0.0014, 0.6538], ["O", 0.7158, 0.9284, 0.7883], ["O", 0.7117, 0.3813, 0.8163], ["O", 0.9647, 0.6343, 0.6802], ["O", 0.6332, 0.7549, 0.7242], ["O", 0.5945, 0.1753, 0.9189], ["O", 0.8915, 0.8234, 0.7585], ["O", 0.0138, 0.0035, 0.9621], ["O", 0.6542, 0.3229, 0.5927], ["O", 0.9981, 0.9322, 0.6979], ["Al", 0.6661, 0.3269, 0.6616], ["Zn", 0.3302, 0.8379, 0.9495], ["Zn", 0.3482, 0.299, 0.7622], ["Zn", 0.7952, 0.982, 0.8276], ["O", 0.8931, 0.8825, 0.8159], ["Zn", 0.0942, 0.8246, 0.6883], ["Zn", 0.0321, 0.1746, 0.9466], ["O", 0.3351, 0.6534, 0.7242], ["Zn", 0.8447, 0.0124, 0.616], ["O", 0.4998, 0.0228, 0.5942], ["Zn", 0.5161, 0.8536, 0.6076], ["Zn", 0.4093, 0.1213, 0.8011], ["Al", 0.5059, 0.176, 0.6079], ["Zn", 0.2448, 0.7103, 0.7895], ["Zn", 0.8395, 0.4897, 0.9518], ["Zn", 0.3384, 0.0925, 0.8634], ["O", 0.3535, 0.2568, 0.6768], ["Zn", 0.0422, 0.5367, 0.6636], ["Zn", 0.9589, 0.2792, 0.8509], ["O", 0.3825, 0.5077, 0.8176], ["O", 0.1915, 0.5083, 0.9168], ["O", 0.3133, 0.6623, 0.9637], ["Zn", 0.9379, 0.6753, 0.7592], ["O", 0.1659, 0.3581, 0.9647], ["O", 0.6244, 0.6692, 0.9037], ["O", 0.4949, 0.0424, 0.8611], ["Al", 0.3329, 0.7684, 0.7], ["Zn", 0.0251, 0.8427, 0.6178], ["O", 0.1797, 0.8833, 0.8627], ["Al", 0.168, 0.5067, 0.9511], ["O", 0.4344, 0.7378, 0.8683], ["Zn", 0.4046, 0.8722, 0.8407], ["Al", 0.5602, 0.9297, 0.7834], ["O", 0.1698, 0.3666, 0.5952]]}, "structure_after_r2scan": {"lattice_angstrom": [[9.567, 5.524, 0.0], [-9.567, 5.524, 0.0], [0.0, 0.0, 50.197]], "sites_fractional": [["Ga", 0.9966, 0.5001, 0.5573], ["Ga", 0.1664, 0.8321, 0.5615], ["Ga", 0.9979, 0.9977, 0.5595], ["Ga", 0.1666, 0.3382, 0.5576], ["Ga", 0.3333, 0.6659, 0.56], ["Ga", 0.3329, 0.1675, 0.5586], ["Ga", 0.5015, 0.5027, 0.5598], ["Ga", 0.6687, 0.8352, 0.5593], ["Ga", 0.4991, 0.0037, 0.5577], ["Ga", 0.6634, 0.3309, 0.5558], ["Ga", 0.8307, 0.6647, 0.5585], ["Ga", 0.8357, 0.1672, 0.5595], ["N", 0.1669, 0.6667, 0.5471], ["N", 0.3291, 0.9988, 0.5461], ["N", 0.1654, 0.1684, 0.5471], ["N", 0.3348, 0.5019, 0.5458], ["N", 0.4997, 0.8344, 0.547], ["N", 0.4976, 0.335, 0.5457], ["N", 0.6667, 0.6687, 0.5462], ["N", 0.8339, 0.0009, 0.5462], ["N", 0.6699, 0.1664, 0.5455], ["N", 0.8308, 0.4994, 0.5449], ["N", 0.0001, 0.8316, 0.547], ["N", 0.9991, 0.3343, 0.5455], ["Ga", 0.1674, 0.6675, 0.5078], ["Ga", 0.3321, 0.9993, 0.5074], ["Ga", 0.1665, 0.1668, 0.5076], ["Ga", 0.334, 0.5007, 0.5073], ["Ga", 0.5, 0.8332, 0.5077], ["Ga", 0.4991, 0.334, 0.507], ["Ga", 0.6666, 0.6669, 0.5074], ["Ga", 0.8334, 0.0002, 0.5075], ["Ga", 0.6677, 0.1662, 0.5069], ["Ga", 0.8333, 0.5005, 0.5065], ["Ga", 0.0005, 0.8331, 0.5079], ["Ga", 0.9996, 0.3331, 0.5069], ["N", 0.0, 0.5, 0.4945], ["N", 0.1667, 0.8333, 0.4945], ["N", 0.0, 0.0, 0.4945], ["N", 0.1667, 0.3333, 0.4945], ["N", 0.3333, 0.6667, 0.4945], ["N", 0.3333, 0.1667, 0.4945], ["N", 0.5, 0.5, 0.4945], ["N", 0.6667, 0.8333, 0.4945], ["N", 0.5, 0.0, 0.4945], ["N", 0.6667, 0.3333, 0.4945], ["N", 0.8333, 0.6667, 0.4945], ["N", 0.8333, 0.1667, 0.4945], ["Ga", 0.0, 0.5, 0.4555], ["Ga", 0.1667, 0.8333, 0.4555], ["Ga", 0.0, 0.0, 0.4555], ["Ga", 0.1667, 0.3333, 0.4555], ["Ga", 0.3333, 0.6667, 0.4555], ["Ga", 0.3333, 0.1667, 0.4555], ["Ga", 0.5, 0.5, 0.4555], ["Ga", 0.6667, 0.8333, 0.4555], ["Ga", 0.5, 0.0, 0.4555], ["Ga", 0.6667, 0.3333, 0.4555], ["Ga", 0.8333, 0.6667, 0.4555], ["Ga", 0.8333, 0.1667, 0.4555], ["N", 0.1667, 0.6667, 0.4427], ["N", 0.3333, 1.0, 0.4427], ["N", 0.1667, 0.1667, 0.4427], ["N", 0.3333, 0.5, 0.4427], ["N", 0.5, 0.8333, 0.4427], ["N", 0.5, 0.3333, 0.4427], ["N", 0.6667, 0.6667, 0.4427], ["N", 0.8333, 1.0, 0.4427], ["N", 0.6667, 0.1667, 0.4427], ["N", 0.8333, 0.5, 0.4427], ["N", 0.0, 0.8333, 0.4427], ["N", 1.0, 0.3333, 0.4427], ["Ga", 0.1667, 0.6667, 0.4037], ["Ga", 0.3333, 1.0, 0.4037], ["Ga", 0.1667, 0.1667, 0.4037], ["Ga", 0.3333, 0.5, 0.4037], ["Ga", 0.5, 0.8333, 0.4037], ["Ga", 0.5, 0.3333, 0.4037], ["Ga", 0.6667, 0.6667, 0.4037], ["Ga", 0.8333, 1.0, 0.4037], ["Ga", 0.6667, 0.1667, 0.4037], ["Ga", 0.8333, 0.5, 0.4037], ["Ga", 0.0, 0.8333, 0.4037], ["Ga", 1.0, 0.3333, 0.4037], ["N", 0.0, 0.5, 0.391], ["N", 0.1667, 0.8333, 0.391], ["N", 0.0, 0.0, 0.391], ["N", 0.1667, 0.3333, 0.391], ["N", 0.3333, 0.6667, 0.391], ["N", 0.3333, 0.1667, 0.391], ["N", 0.5, 0.5, 0.391], ["N", 0.6667, 0.8333, 0.391], ["N", 0.5, 0.0, 0.391], ["N", 0.6667, 0.3333, 0.391], ["N", 0.8333, 0.6667, 0.391], ["N", 0.8333, 0.1667, 0.391], ["Ga", 0.0, 0.5, 0.352], ["Ga", 0.1667, 0.8333, 0.352], ["Ga", 0.0, 0.0, 0.352], ["Ga", 0.1667, 0.3333, 0.352], ["Ga", 0.3333, 0.6667, 0.352], ["Ga", 0.3333, 0.1667, 0.352], ["Ga", 0.5, 0.5, 0.352], ["Ga", 0.6667, 0.8333, 0.352], ["Ga", 0.5, 0.0, 0.352], ["Ga", 0.6667, 0.3333, 0.352], ["Ga", 0.8333, 0.6667, 0.352], ["Ga", 0.8333, 0.1667, 0.352], ["N", 0.1667, 0.6667, 0.3392], ["N", 0.3333, 1.0, 0.3392], ["N", 0.1667, 0.1667, 0.3392], ["N", 0.3333, 0.5, 0.3392], ["N", 0.5, 0.8333, 0.3392], ["N", 0.5, 0.3333, 0.3392], ["N", 0.6667, 0.6667, 0.3392], ["N", 0.8333, 1.0, 0.3392], ["N", 0.6667, 0.1667, 0.3392], ["N", 0.8333, 0.5, 0.3392], ["N", 0.0, 0.8333, 0.3392], ["N", 1.0, 0.3333, 0.3392], ["H", 0.3333, 1.0, 0.3189], ["H", 0.1667, 0.1667, 0.3189], ["H", 0.3333, 0.5, 0.3189], ["H", 0.5, 0.8333, 0.3189], ["H", 0.6667, 0.6667, 0.3189], ["H", 0.6667, 0.1667, 0.3189], ["H", 0.8333, 0.5, 0.3189], ["H", 0.0, 0.8333, 0.3189], ["H", 1.0, 0.3333, 0.3189], ["Ga", 0.0034, 0.5008, 0.0005], ["Ga", 0.1667, 0.8332, 0.0008], ["Ga", 0.0001, 0.9997, 0.9988], ["Ga", 0.1655, 0.3339, 0.0005], ["Ga", 0.3338, 0.6693, 0.9999], ["Ga", 0.3346, 0.1651, 0.9964], ["Ga", 0.4999, 0.499, 0.0069], ["Ga", 0.6685, 0.8334, 0.9984], ["Ga", 0.5017, 0.9998, 0.0007], ["Ga", 0.6697, 0.3324, 0.002], ["Ga", 0.8332, 0.668, 0.999], ["Ga", 0.8353, 0.1645, 0.9972], ["N", 0.168, 0.667, 0.0138], ["N", 0.3359, 0.0032, 0.0126], ["N", 0.1712, 0.168, 0.0114], ["N", 0.3341, 0.5019, 0.0132], ["N", 0.5018, 0.8329, 0.0124], ["N", 0.4991, 0.3311, 0.0129], ["N", 0.6674, 0.6669, 0.0128], ["N", 0.8337, 0.9986, 0.0123], ["N", 0.6703, 0.1647, 0.0129], ["N", 0.8358, 0.503, 0.0126], ["N", 0.998, 0.8327, 0.0127], ["N", 0.9972, 0.3307, 0.013], ["Ga", 0.1666, 0.6669, 0.0519], ["Ga", 0.3338, 0.0009, 0.0513], ["Ga", 0.1676, 0.1662, 0.0507], ["Ga", 0.3314, 0.5004, 0.0524], ["Ga", 0.5005, 0.8335, 0.0513], ["Ga", 0.499, 0.3304, 0.0522], ["Ga", 0.6691, 0.6692, 0.0522], ["Ga", 0.8338, 0.0006, 0.0509], ["Ga", 0.6681, 0.1655, 0.0515], ["Ga", 0.8346, 0.5013, 0.0515], ["Ga", 0.9998, 0.8338, 0.0513], ["Ga", 0.9983, 0.3321, 0.0514], ["N", 0.0, 0.5, 0.0645], ["N", 0.1667, 0.8333, 0.0645], ["N", 0.0, 0.0, 0.0645], ["N", 0.1667, 0.3333, 0.0645], ["N", 0.3333, 0.6667, 0.0645], ["N", 0.3333, 0.1667, 0.0645], ["N", 0.5, 0.5, 0.0645], ["N", 0.6667, 0.8333, 0.0645], ["N", 0.5, 0.0, 0.0645], ["N", 0.6667, 0.3333, 0.0645], ["N", 0.8333, 0.6667, 0.0645], ["N", 0.8333, 0.1667, 0.0645], ["Ga", 0.0, 0.5, 0.1035], ["Ga", 0.1667, 0.8333, 0.1035], ["Ga", 0.0, 0.0, 0.1035], ["Ga", 0.1667, 0.3333, 0.1035], ["Ga", 0.3333, 0.6667, 0.1035], ["Ga", 0.3333, 0.1667, 0.1035], ["Ga", 0.5, 0.5, 0.1035], ["Ga", 0.6667, 0.8333, 0.1035], ["Ga", 0.5, 0.0, 0.1035], ["Ga", 0.6667, 0.3333, 0.1035], ["Ga", 0.8333, 0.6667, 0.1035], ["Ga", 0.8333, 0.1667, 0.1035], ["N", 0.1667, 0.6667, 0.1162], ["N", 0.3333, 1.0, 0.1162], ["N", 0.1667, 0.1667, 0.1162], ["N", 0.3333, 0.5, 0.1162], ["N", 0.5, 0.8333, 0.1162], ["N", 0.5, 0.3333, 0.1162], ["N", 0.6667, 0.6667, 0.1162], ["N", 0.8333, 1.0, 0.1162], ["N", 0.6667, 0.1667, 0.1162], ["N", 0.8333, 0.5, 0.1162], ["N", 0.0, 0.8333, 0.1162], ["N", 1.0, 0.3333, 0.1162], ["Ga", 0.1667, 0.6667, 0.1552], ["Ga", 0.3333, 1.0, 0.1552], ["Ga", 0.1667, 0.1667, 0.1552], ["Ga", 0.3333, 0.5, 0.1552], ["Ga", 0.5, 0.8333, 0.1552], ["Ga", 0.5, 0.3333, 0.1552], ["Ga", 0.6667, 0.6667, 0.1552], ["Ga", 0.8333, 1.0, 0.1552], ["Ga", 0.6667, 0.1667, 0.1552], ["Ga", 0.8333, 0.5, 0.1552], ["Ga", 0.0, 0.8333, 0.1552], ["Ga", 1.0, 0.3333, 0.1552], ["N", 0.0, 0.5, 0.168], ["N", 0.1667, 0.8333, 0.168], ["N", 0.0, 0.0, 0.168], ["N", 0.1667, 0.3333, 0.168], ["N", 0.3333, 0.6667, 0.168], ["N", 0.3333, 0.1667, 0.168], ["N", 0.5, 0.5, 0.168], ["N", 0.6667, 0.8333, 0.168], ["N", 0.5, 0.0, 0.168], ["N", 0.6667, 0.3333, 0.168], ["N", 0.8333, 0.6667, 0.168], ["N", 0.8333, 0.1667, 0.168], ["Ga", 0.0, 0.5, 0.207], ["Ga", 0.1667, 0.8333, 0.207], ["Ga", 0.0, 0.0, 0.207], ["Ga", 0.1667, 0.3333, 0.207], ["Ga", 0.3333, 0.6667, 0.207], ["Ga", 0.3333, 0.1667, 0.207], ["Ga", 0.5, 0.5, 0.207], ["Ga", 0.6667, 0.8333, 0.207], ["Ga", 0.5, 0.0, 0.207], ["Ga", 0.6667, 0.3333, 0.207], ["Ga", 0.8333, 0.6667, 0.207], ["Ga", 0.8333, 0.1667, 0.207], ["N", 0.1667, 0.6667, 0.2197], ["N", 0.3333, 1.0, 0.2197], ["N", 0.1667, 0.1667, 0.2197], ["N", 0.3333, 0.5, 0.2197], ["N", 0.5, 0.8333, 0.2197], ["N", 0.5, 0.3333, 0.2197], ["N", 0.6667, 0.6667, 0.2197], ["N", 0.8333, 1.0, 0.2197], ["N", 0.6667, 0.1667, 0.2197], ["N", 0.8333, 0.5, 0.2197], ["N", 0.0, 0.8333, 0.2197], ["N", 1.0, 0.3333, 0.2197], ["H", 0.3333, 1.0, 0.24], ["H", 0.1667, 0.1667, 0.24], ["H", 0.3333, 0.5, 0.24], ["H", 0.5, 0.8333, 0.24], ["H", 0.6667, 0.6667, 0.24], ["H", 0.6667, 0.1667, 0.24], ["H", 0.8333, 0.5, 0.24], ["H", 0.0, 0.8333, 0.24], ["H", 1.0, 0.3333, 0.24], ["Zn", 0.5005, 0.0003, 0.8973], ["Al", 0.1816, 0.8936, 0.898], ["O", 0.5891, 0.658, 0.652], ["O", 0.7138, 0.8454, 0.8588], ["O", 0.8223, 0.6623, 0.9616], ["O", 0.3584, 0.4566, 0.8818], ["O", 0.8313, 0.0443, 0.7144], ["Zn", 0.2633, 0.6707, 0.8931], ["Zn", 0.6569, 0.4597, 0.7848], ["Zn", 0.1377, 0.3079, 0.6578], ["O", 0.4252, 0.7447, 0.7857], ["O", 0.5146, 0.3629, 0.9065], ["Zn", 0.8259, 0.8528, 0.7242], ["O", 0.8418, 0.1434, 0.9607], ["O", 0.9519, 0.4651, 0.5937], ["Al", 0.7828, 0.8182, 0.7868], ["Al", 0.5948, 0.7966, 0.8848], ["O", 0.5208, 0.1885, 0.6424], ["O", 0.8953, 0.6351, 0.8464], ["Zn", 0.8473, 0.1672, 0.684], ["Zn", 0.6332, 0.1791, 0.8363], ["Al", 0.0008, 0.3475, 0.6087], ["O", 0.7959, 0.4732, 0.9149], ["O", 0.0885, 0.6153, 0.8752], ["O", 0.5062, 0.0074, 0.9632], ["Zn", 0.6753, 0.6807, 0.6168], ["Al", 0.5299, 0.5007, 0.887], ["O", 0.4495, 0.8756, 0.6414], ["O", 0.809, 0.6271, 0.5948], ["O", 0.3122, 0.0481, 0.7661], ["O", 0.3132, 0.4361, 0.6414], ["Al", 0.466, 0.6057, 0.7898], ["Zn", 0.5501, 0.0401, 0.6645], ["Al", 0.1901, 0.3776, 0.8958], ["O", 0.1484, 0.2338, 0.9159], ["O", 0.7827, 0.4521, 0.6399], ["O", 0.0803, 0.1176, 0.6448], ["O", 0.7035, 0.2136, 0.6789], ["Zn", 0.2733, 0.8411, 0.6292], ["O", 0.0142, 0.3789, 0.6422], ["Al", 0.6531, 0.3279, 0.9005], ["O", 0.643, 0.6438, 0.7919], ["Zn", 0.5853, 0.8153, 0.6652], ["O", 0.6784, 0.8482, 0.5966], ["O", 0.8746, 0.1814, 0.596], ["Al", 0.0847, 0.7158, 0.8486], ["Zn", 0.7994, 0.7453, 0.8448], ["O", 0.4619, 0.317, 0.7878], ["O", 0.3463, 0.1713, 0.596], ["O", 0.7592, 0.5032, 0.7511], ["O", 0.2118, 0.7249, 0.8259], ["O", 0.5526, 0.0026, 0.7515], ["O", 0.3489, 0.6649, 0.5971], ["Zn", 0.951, 0.6065, 0.8976], ["Al", 0.3544, 0.2918, 0.7105], ["O", 0.6352, 0.447, 0.6811], ["O", 0.0567, 0.2953, 0.6931], ["Zn", 0.4815, 0.1249, 0.7455], ["Zn", 0.4428, 0.3786, 0.8257], ["O", 0.8586, 0.7844, 0.6399], ["O", 0.2846, 0.0726, 0.9008], ["O", 0.1558, 0.8178, 0.5981], ["Al", 0.802, 0.4718, 0.6063], ["Zn", 0.2169, 0.883, 0.7471], ["O", 0.4985, 0.0087, 0.8081], ["O", 0.6708, 0.323, 0.9659], ["O", 0.4932, 0.5208, 0.5959], ["O", 0.2195, 0.6318, 0.6762], ["Zn", 0.32, 0.2255, 0.9225], ["O", 0.6122, 0.5156, 0.8555], ["O", 0.6584, 0.8163, 0.9622], ["Zn", 0.3132, 0.5388, 0.8501], ["O", 0.1172, 0.3779, 0.8645], ["O", 0.4874, 0.2754, 0.7265], ["Zn", 0.6678, 0.4414, 0.7191], ["Al", 0.3385, 0.5066, 0.6101], ["Zn", 0.0332, 0.1321, 0.7173], ["O", 0.7145, 0.3328, 0.8681], ["Zn", 0.914, 0.9468, 0.6643], ["O", 0.4093, 0.5117, 0.7595], ["O", 0.1064, 0.7087, 0.7643], ["O", 0.6145, 0.921, 0.9087], ["O", 0.4004, 0.472, 0.705], ["Al", 0.5321, 0.1734, 0.9508], ["Zn", 0.6825, 0.9864, 0.9435], ["O", 0.3806, 0.1834, 0.96], ["O", 0.2455, 0.8661, 0.7096], ["O", 0.7955, 0.1512, 0.835], ["O", 0.1685, 0.8387, 0.9651], ["Zn", 0.4622, 0.4733, 0.6671], ["O", 0.0174, 0.7925, 0.9124], ["Zn", 0.0129, 0.8427, 0.9481], ["Zn", 0.6298, 0.9388, 0.7246], ["O", 0.0108, 0.5031, 0.9636], ["O", 0.5045, 0.8875, 0.6917], ["Zn", 0.7937, 0.6191, 0.663], ["Zn", 0.2314, 0.0767, 0.6627], ["O", 0.2122, 0.221, 0.7327], ["O", 0.3065, 0.846, 0.9109], ["O", 0.1634, 0.8974, 0.6503], ["Al", 0.7378, 0.466, 0.8459], ["Zn", 0.6958, 0.7023, 0.9389], ["Al", 0.4547, 0.6079, 0.73], ["O", 0.0002, 0.9937, 0.5962], ["Zn", 0.1767, 0.1398, 0.6126], ["O", 0.3551, 0.1864, 0.8328], ["Zn", 0.2063, 0.4829, 0.7016], ["O", 0.7722, 0.9978, 0.6538], ["O", 0.7069, 0.9277, 0.7882], ["O", 0.6974, 0.3772, 0.816], ["O", 0.9479, 0.6239, 0.6816], ["O", 0.621, 0.7526, 0.7239], ["O", 0.5896, 0.1724, 0.9187], ["O", 0.8816, 0.8218, 0.7584], ["O", 0.0101, 0.0024, 0.9625], ["O", 0.6511, 0.3228, 0.5929], ["O", 0.9861, 0.9261, 0.6978], ["Al", 0.659, 0.3242, 0.6617], ["Zn", 0.3242, 0.8356, 0.9488], ["Zn", 0.3332, 0.3004, 0.7627], ["Zn", 0.785, 0.978, 0.8279], ["O", 0.8813, 0.8768, 0.8161], ["Zn", 0.0782, 0.8142, 0.6891], ["Zn", 0.0259, 0.1722, 0.9464], ["O", 0.3237, 0.6513, 0.7237], ["Zn", 0.844, 0.0135, 0.6168], ["O", 0.5007, 0.0243, 0.5941], ["Zn", 0.5142, 0.8552, 0.6082], ["Zn", 0.3931, 0.116, 0.801], ["Al", 0.503, 0.1743, 0.6081], ["Zn", 0.2345, 0.7101, 0.7889], ["Zn", 0.8364, 0.4879, 0.9512], ["Zn", 0.3261, 0.0886, 0.8633], ["O", 0.3301, 0.2457, 0.6774], ["Zn", 0.0268, 0.5293, 0.6639], ["Zn", 0.9485, 0.2759, 0.8512], ["O", 0.3747, 0.5054, 0.8176], ["O", 0.1838, 0.5056, 0.9165], ["O", 0.3089, 0.6608, 0.9636], ["Zn", 0.9242, 0.671, 0.7586], ["O", 0.1619, 0.3575, 0.9648], ["O", 0.6143, 0.6654, 0.9041], ["O", 0.4826, 0.0385, 0.8611], ["Al", 0.3217, 0.7663, 0.6996], ["Zn", 0.0136, 0.8321, 0.6179], ["O", 0.1648, 0.8825, 0.8629], ["Al", 0.1637, 0.5052, 0.9507], ["O", 0.4231, 0.7323, 0.8683], ["Zn", 0.3957, 0.8709, 0.8399], ["Al", 0.5516, 0.9296, 0.7834], ["O", 0.1673, 0.3726, 0.5949]]}, "definitions": "The barrier for holes is the channel's valence edge less the insulator's, and that for electrons is the insulator's conduction edge less the channel's. By our own rule, the glass's valence edge passes over one filled level for every 20 anions, which in oxides usually puts it 0.2 to 0.7 eV under the highest, and with nitrogen can put it further. Its conduction edge passes over up to as many empty levels that are spread over fewer than ten atoms.", "run_times": ["r²SCAN and HSE06 on the channel's crystal (4 atoms): 11 s on 16 vCPUs (Intel Xeon).", "melt, quench and vibrations of the glass with PET-MAD, 6 runs (129 atoms): 1,602 to 2,040 s each on 4 vCPUs (AMD EPYC, Intel Xeon).", "r²SCAN relaxation of the glass in the DFT code, 6 runs (129 atoms): 251 to 1,633 s each on 16 vCPUs (Intel Xeon).", "levels of the glass in the DFT code, once with HSE06 and twice with dielectric-dependent PBE0, 6 runs (129 atoms): 436 to 1,385 s each on 16 vCPUs (Intel Xeon).", "melt and quench of the insulator on the channel with PET-MAD, 10 runs (319 atoms): 819 to 1,285 s each on 16 vCPUs (AMD EPYC, Intel Xeon).", "r²SCAN relaxation of the stack in the DFT code, 10 runs (409 atoms): 409 to 1,229 s each on 16 vCPUs (Intel Xeon)."]}